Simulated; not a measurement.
{"formula": "RbMgInF6", "space_group": "Imma", "property": "orbital make-up of the electronic states", "method": {"name": "r²SCAN, with Löwdin's projections of the states", "program": "our DFT code", "known_error": "In our tests on 61 crystals, our DFT code and VASP agreed within 0.05 eV on a centre and 1 point on a share nine times in ten, but another choice of orbitals often changes a share by 10 to 60% of itself, and typically moves a centre by 0.1 eV, or by 0.3 for an early metal's d and 0.7 for a metal's p."}, "notes": ["Our DFT code projects the states on free atoms' orbitals, made orthogonal by Löwdin's method, and our own script averages over energy, so counts and shares are approximate.", "A shell's centre is the mean energy of the middle 80% of its filled states, over all its element's atoms, and its marks are the means around their 10% and 90% points. Its count includes its share of the bonds, so a formally empty shell has one too.", "What a shell has below the lowest energy that is counted, as in the 2s bands of N, O and F, is left out, so its count can be short.", "Energies are from the valence-band top, and states are counted down to −12 eV, or −17 for Rb 4p and In 5s. A shell may have gaps between its marks, so its centre is a mean and needn't be a level. Weight in a distant band can pull a mark far out, and the centre too.", "The shares of the highest filled and the lowest empty state are means over any states that are degenerate with them. Those within 0.3 eV can differ, since a flatter band nearby can outweigh that state.", "These states are calculated without spin–orbit coupling, which would split In 5p and Rb 4p.", "The remaining notes are on the crystal's structure and ground state.", "The gap of a halide in r²SCAN is typically 25 to 35% too narrow, by our tests."], "caution": "Some of these results are doubtful; see the notes after them.", "values": {"filled_shells": {"Rb 4p": {"electrons_per_atom": 6.0, "centre_eV": -7.49, "lower_mark_eV": -7.6, "upper_mark_eV": -7.4}, "In 5s": {"electrons_per_atom": 0.4, "centre_eV": -4.45, "lower_mark_eV": -4.7, "upper_mark_eV": -3.3}, "In 5p": {"electrons_per_atom": 0.5, "centre_eV": -2.72, "lower_mark_eV": -4.0, "upper_mark_eV": -1.5}, "F 2p": {"electrons_per_atom": 5.7, "centre_eV": -1.52, "lower_mark_eV": -3.2, "upper_mark_eV": -0.4}}, "shares_within_0.3_eV_of_the_valence_band_top_percent": {"F 2p": 98, "the rest": 1}, "shares_within_0.3_eV_of_the_conduction_band_bottom_percent": {"In 5s": 36, "F 2p": 11, "In 5p": 1, "the rest": 52}, "shares_of_the_highest_filled_state_percent": {"F 2p": 99, "the rest": 1}, "shares_of_the_lowest_empty_state_percent": {"In 5s": 34, "F 2p": 9, "the rest": 58}}, "structure": {"cell": {"a": 7.344, "b": 7.698, "c": 10.596}, "sites": [["Rb", "4e", 0, 0.25, 0.5677], ["Mg", "4c", 0.25, 0.25, 0.25], ["In", "4a", 0, 0, 0], ["F", "4e", 0, 0.25, 0.2996], ["F", "4e", 0, 0.25, 0.9178], ["F", "16j", 0.2104, 0.0666, 0.119]], "relaxed_in": "r²SCAN", "starting_structure": "a calculated one from the Alexandria database"}, "ground_state": {"method": "r²SCAN", "program": "our DFT code", "energy_above_hull_meV_per_atom": 17, "magnetic_order": "none"}, "notes_on_the_results": {"notes": ["The highest energy at which Rb 4p holds most of the states is −7.36 eV, and the next band begins 2.55 eV above that.", "The rest of the states lies in shells that aren't named, such as most elements' outer s, or in no orbital, as between the atoms. At the conduction-band bottom it is so large that the named shells are a poor description. Most metals' empty p shells aren't projected on, so their neighbours' counts and shares take in part of that weight."]}, "run_times": {"this_property": ["Our DFT code, r²SCAN single point with density of states (18 atoms, 4×4×4 k-mesh, 9×9×9 k-mesh for the density of states): 32 s on 16 vCPUs (Intel Xeon)."]}}